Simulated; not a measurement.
{"formula": "MnNiRh2", "space_group": "P4/mmm", "property": "magnetocrystalline anisotropy and orbital moments", "method": {"name": "r²SCAN with spin–orbit coupling, in the projected form, by second variation, summed by tetrahedra", "program": "dft", "known_error": "On 20 ferromagnetic metals in our tests, given their measured structures and orders, it had the measured easy direction for 16 and the anisotropy constant within a factor of two for 10, but another order can reverse its sign. r²SCAN has no unique form for spins that can tilt. On 60 random magnets with small cells, in the DFT code but with smearing, older PAW data and coarser k-meshes, the spin–orbit part in its multicollinear form, which we trust less, differed from the projected form's by a median of 21%, and had the other sign for 6. In the projected form, second variation came within 10% of self-consistent runs for 56 of the 58 of those that had both."}, "notes": ["The anisotropy is for 0 K, and includes the dipolar energy. We haven't tested the orbital moments against measurements.", "The remaining notes are on the crystal's structure and ground state.", "r²SCAN can give a metal moments that are too large, or that the real one lacks, and can choose the wrong order."], "caution": "The crystal's structure or ground state is in some doubt; see the notes after the results.", "values": {"anisotropy_constant_MJ_per_m3": 0.53, "anisotropy_energy_meV_per_magnetic_atom": 0.17, "easy_axis": "c", "hard_axis": "b", "direction_is_clear_of_the_k_point_error": true, "orbital_moments_μB": {"spins along c": {"Mn": 0.017, "Rh": 0.002}, "spins along a": {"Mn": 0.025, "Rh": 0.006}}}, "structure": {"cell": {"a": 3.807, "c": 3.559}, "sites": [["Mn", "1a", 0, 0, 0], ["Ni", "1c", 0.5, 0.5, 0], ["Rh", "2e", 0, 0.5, 0.5]], "relaxed_in": "r²SCAN", "starting_structure": "a calculated one from the Alexandria database"}, "ground_state": {"method": "r²SCAN", "program": "dft", "energy_above_hull_meV_per_atom": 41, "magnetic_order": "antiferromagnetic"}, "notes_on_the_results": {"notes": ["In the calculated order, spins are parallel out to 3.56 Å, and opposed in half of the Mn–Mn pairs at 3.81 Å and in half at 5.21 Å. The real crystal's pattern can be another.", "Spin–orbit coupling is added to the collinear state by second variation. In r²SCAN the spin moments within atomic spheres are Mn ±3.67; Rh ±0.21 and 0.00 μB.", "The easiest direction is c. Spins along a cost 0.171 meV per magnetic atom more, and along b, the hardest, 0.185. The barrier between the first two is K = 0.53 MJ/m³, to within about 0.05 from the k-points and how they are summed. The order has less symmetry than the crystal, and this is for the domain whose spins are reversed by the shortest step along b and kept by that along a.", "In meV per magnetic atom, the energy along a less that along c is made of +0.191 from spin–orbit coupling in second variation with smearing, −0.022 from removing the smearing and +0.002 from the dipolar fields between the atoms (without a sample's shape). Half the change in each element's spin–orbit energy is Mn −0.106, Ni +0.011, Rh +0.281. That splits what two elements cause together equally between them, and would add up to the first part if second order were exact.", "Orbital moments are means over a site's atoms, projected on orthogonalised (Löwdin) atomic orbitals, in second variation, and positive where parallel to the atom's spin.", "The dipolar part is summed over the spin density of the run without spin–orbit coupling. It leaves out each atom's field on itself, taking an atom to be all the points that lie nearest to it. With touching spheres as the atoms, it would be +0.001 meV per magnetic atom, in place of +0.002.", "In its projected form, r²SCAN sees the spin density only along the direction that is being tested, so a tilt of the spins away from that direction has no exchange field.", "The finest k-mesh has 13,230 points. The directions' energies are summed on it by tetrahedra, which have no smearing but converge more slowly with the k-mesh. The density, the spin and orbital moments and the elements' shares have a Gaussian smearing of 0.1 eV. The PAW data and the cutoff, of 528 eV, are the defaults of the DFT code.", "The remaining notes are on the crystal's structure and ground state.", "In its magnetic order, a distortion strains the crystal by up to 0.3%, which is averaged out in the structure that is given."]}, "run_times": {"this_property": ["r²SCAN single point (8 atoms, 490 k-points, spin-polarised): 65 s on 4 vCPUs (Intel Xeon).", "NumPy and SciPy, dipolar sum over the spin density: 6 s on 4 vCPUs (Intel Xeon).", "r²SCAN single point with force-theorem magnetic anisotropy, continued from the converged state, 2 runs (8 atoms, 490 k-points, spin-polarised): 11 min (3,920-point k-mesh for the non-self-consistent bands) and 31 min (13,230-point k-mesh for the non-self-consistent bands) on 4 vCPUs (Intel Xeon).", "Together these used 2.9 vCPU-hours."]}}